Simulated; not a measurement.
{"formula": "GaAsO4", "space_group": "P3_121", "property": "point defect", "of": {"defect": "Cr on Ga's site"}, "method": {"name": "r²SCAN supercell at one k-point, searched from several starting structures in PBEsol, corrected for its size, and set against HSE06's band edges", "program": "VASP 6.6.1, with our DFT code for the band edges and the permittivity, and pydefect 0.10.1 for the correction", "known_error": "Twenty-nine levels of Ti to Cu, nearly all in tetrahedral semiconductors, were 0.2 eV from measured ones on average, but both in gaps of over 3.5 eV were 0.8 too high; formation energies were 0.5 eV off for Schottky and Frenkel pairs, nearly all in halides, and a like calculation of neutral oxygen vacancies was 0.8 eV off."}, "notes": ["Charges from +3 to −3 were calculated, in a supercell of 72 atoms whose images lie 10.0 Å apart. There, at one mean-value k-point, away from Γ, VASP relaxed 41 defect structures with PBEsol, and then, with r²SCAN, the best at each charge that the defect held. A relaxation stops, often at its first step in the second functional, once it is predicted to gain under 4 meV more in the first or 8 meV in the second, and that gain is counted. One that runs out of steps may have up to 50 meV left. The size correction (after Kumagai and Oba) uses a static permittivity of 5.9 to 6.0 by axis.", "The remaining notes are on the crystal's structure and ground state.", "The gap in r²SCAN is typically 20 to 30% too narrow, by our tests."], "caution": "Some of these results are doubtful; see the notes after them.", "structure": {"cell": {"a": 4.999, "c": 11.439}, "sites": [["Ga", "3a", 0.451, 0, "1/3"], ["As", "3b", 0.4491, 0, "5/6"], ["O", "6c", 0.0801, 0.6825, 0.2836], ["O", "6c", 0.1014, 0.7044, 0.7949]], "relaxed_in": "r²SCAN", "starting_structure": "a measured one from the Crystallography Open Database"}, "values": {"host_band_gap_eV": 5.41, "stable_charges": [3, 2, 1, 0, -1, -3], "transition_levels": [{"charges": "+3/+2", "above_valence_band_eV": 0.26, "below_conduction_band_eV": 5.14}, {"charges": "+2/+1", "above_valence_band_eV": 1.04, "below_conduction_band_eV": 4.37}, {"charges": "+1/0", "above_valence_band_eV": 3.06, "below_conduction_band_eV": 2.35}, {"charges": "0/-1", "above_valence_band_eV": 5.23, "below_conduction_band_eV": 0.17}, {"charges": "-1/-3", "above_valence_band_eV": 5.34, "below_conduction_band_eV": 0.06}], "formation_energy_with_fermi_level_at_valence_band_top_eV": {"+3": -3.1, "+2": -2.84, "+1": -1.8, "0": 1.26, "-1": 6.49, "-2": 12.07, "-3": 17.17}, "formation_energy_with_fermi_level_in_mid_gap_eV": 0.9, "growth_for_these_energies": {"favours_the_defect": "most", "chemical_potentials_from_elements_at_0_K_eV": {"Cr": -4.74, "Ga": -3.98}, "in_equilibrium_with": ["solid CrAsO₄ from the Materials Project"]}, "unpaired_electrons": {"+3": 0, "+2": 1, "+1": 2, "0": 3, "-1": 4, "-3": 2}, "capture_of_a_carrier": {"charge_before": 0, "captures": "hole", "zero_phonon_line_eV": 3.06, "relaxation_energy_eV": 1.18, "mean_phonon_energy_meV": 80, "huang_rhys_factor": null, "classical_barrier_to_nonradiative_capture_eV": 0.74, "emission_peak_if_radiative_eV": 1.87, "emission_width_at_300_K_eV": 0.76}}, "ground_state": {"method": "r²SCAN", "program": "our DFT code", "energy_above_hull_meV_per_atom": 0, "magnetic_order": "none"}, "notes_on_the_results": {"notes": ["Aligned by the mean electrostatic potential, HSE06's valence-band top lies 0.84 eV below r²SCAN's, and its conduction-band bottom 0.45 eV above r²SCAN's, whose gap is 4.11 eV with the supercell's settings. Unless it is said below, a deep level stays put while those edges move, so its depth changes by that edge's shift.", "The level (−1/−3) takes more than one electron at once (negative U), and there the charge −2 lies 0.24 eV higher.", "At a charge of +3, it has 4 O at 1.66 Å, where Ga had 4 O at 1.83 Å. At a charge of +2, with one unpaired electron and 90% of the atoms' spin on one Cr, it has 4 O at 1.71 Å, where Ga had 4 O at 1.83 Å. At a charge of +1, with two unpaired electrons and 94% of the atoms' spin on one Cr, it has 4 O at 1.77 Å, where Ga had 4 O at 1.83 Å. At a charge of 0, with three unpaired electrons and 95% of the atoms' spin on one Cr, it has 4 O at 1.86 Å, where Ga had 4 O at 1.83 Å. At a charge of −1, with four unpaired electrons and 94% of the atoms' spin on one Cr, it has 4 O at 1.93 to 2.00 Å, where Ga had 4 O at 1.83 Å, and lies 0.3 Å off the site.", "At a charge of 0 the defect can capture a hole from the valence-band top, which frees 3.06 eV. The atoms then move, by 4.6 amu^½ Å in mass-weighted distance, and give 1.18 eV to phonons, so the emission peaks at 1.87 eV. Of that relaxation, 0.35 eV is the correction for the cell's size, mostly for the ions' polarisation beyond it. The motion and its forces are only those within the cell. By the forces that set off that motion, the phonons' mean energy is 80 meV, and so the Huang–Rhys factor is 15. That makes the band 0.73 eV wide at half its height in the cold, and 0.76 eV at 300 K. The two states' parabolas cross 0.74 eV up, which is the classical barrier to capture without light. Any error in HSE06's gap passes into these energies. Stiff modes rule the phonons' mean energy, and far softer ones the atoms' motion, so that Huang–Rhys factor can't be trusted. This isn't the light of a transition within Cr's own d or f shells, which wasn't calculated. The hole is taken from its band's edge, though by this method it first traps itself in this crystal, by 0.88 eV, which would lower the zero-phonon line by as much. In our tests in GaN, this method's emission peaks were 0.15 to 0.9 eV too low.", "Where Cr has a partly filled d or f shell, its levels are less sure, since r²SCAN misplaces such a shell. That near the valence-band top, and at so high a charge, (+3/+2) may not lie in the gap at all, given the error of the correction for the cell's size. That near the conduction-band bottom, and at so high a charge, (−1/−3) may not lie in the gap at all, given the error of the correction for the cell's size.", "O₂ is taken as no richer than at 1000 K and 1 bar, and all else is at 0 K. With the Fermi level less than 1.80 eV above the valence-band top its energy is below zero, so it would form until it had pushed the Fermi level back.", "The size correction reaches 2.6 eV, so the energy at a charge of +3 and −3 is less sure. The level (+3/+2) lies inside r²SCAN's own valence band, and would leave the gap if it moved with that edge to HSE06's. The level (0/−1) lies inside r²SCAN's own conduction band, and would leave the gap if it moved with that edge to HSE06's. The level (−1/−3) lies inside r²SCAN's own conduction band, and would leave the gap if it moved with that edge to HSE06's. By this method, the last hole at a charge of +3 is bound hardly more deeply, if at all, than one that traps itself in the perfect crystal, which gains 0.88 eV with its self-interaction avoided. So it may belong or pass to the host, and that charge may not be stable. Its structure at a charge of −3 isn't described here, and may differ by bonds that are broken or made. Only the nearest neighbours are listed, so longer bonds may be left out. HSE06 often makes so wide a gap too narrow, by a few tenths of an eV or, in the widest, by over 2 eV, so levels may lie further from one edge or both than is given, and one just inside the true gap may be missed. The edges' error also passes into the formation energies of charged states, and of those with a shallow or localised carrier."]}, "run_times": {"this_property": ["Our DFT code, r²SCAN single point (18 atoms, 50 k-points): 8 s on 4 vCPUs (AMD EPYC 9R45).", "Our DFT code, HSE06 single point (18 atoms, 36 k-points): 29 s on 16 vCPUs (AMD EPYC).", "Our DFT code, r²SCAN single point with band energies (18 atoms, 72 k-points, bands at 4 k-points): 12 s on 4 vCPUs (Intel Xeon 6975P-C).", "Our DFT code, r²SCAN DFPT Γ-point phonons, permittivity and Born charges with their ground state (18 atoms, 50 k-points, further k-points of its own for the field's response): 1.8 min on 4 vCPUs (Intel Xeon 6975P-C).", "pydefect, finite-size charge corrections, 45 runs: 2 to 3 s each on 4 vCPUs, summing to 1.7 min.", "Its runs, timed or not, include those on the perfect crystal, and any on an element, but not those behind its hull of competing phases."]}}